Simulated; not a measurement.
{"fragment": "Ti(cyclo[CCHCHCHCH])Cl3", "formula": "TiC5H4Cl3", "face": "γ-TiAl(110)", "about": "Part of a network of reactions for the thermal atomic layer deposition of TiAl on itself. The slab was cut from the crystal at rev-vdW-DF2's lattice (a = 2.808, c = 4.064 Å), and is 8.4 Å thick, with its lowest 57% of atoms held and Al outermost. Its indices are those of the usual four-atom cell, whose a is √2 times that one. In rev-vdW-DF2 it had the lowest surface energy, by only 1 to 3%, of 8 endings of 5 low-index faces that aren't polar, each in its smallest cell, at chemical potentials midway between those of the film's equilibria with its two neighbouring solids. In rev-vdW-DF2's tests of this slab with Cl, CO and an adatom, a finer k-mesh than the energies' moved an energy of adsorption by up to 0.02 eV (1.3%), a wider cell (where the site was the same) by 0.02 eV (1.4%), and more held layers by 0.09 eV (6.0%), where the percentages are of those energies' mean size. The film is taken to be this form of the crystal, though it may grow in another, or be amorphous. The clean slab has no moment in rev-vdW-DF2, but r²SCAN+rVV10 has a magnetic state that is 5 meV an atom lower, which isn't used.", "method": "Plane-wave PAW DFT. rev-vdW-DF2 made the structures and vibrations, from starts that learned potentials proposed, and r²SCAN+rVV10, optB88-vdW and RPBE are single points on those structures. optB88-vdW is close kin to rev-vdW-DF2, so their agreement shows little, and RPBE has no dispersion, so it binds large fragments too weakly. A star marks what is adsorbed. Each fragment is alone in its cell on a clean face, where a film that grows is crowded and rough. Energies are electronic, with no zero-point energy unless they say so. The slab is Al48Ti36, with its lowest 48 atoms held, in a cell of 1.37 nm² by 27.5 Å, with a dipole correction. Its k-mesh is 2×2 shifted for structures and 3×3 for energies, which are extrapolated from a Gaussian smearing of 0.2 eV. Each energy had a search for lower electronic states. rev-vdW-DF2's also tested for a magnet, and the other methods have spin only where it found one. Free molecules and solids were relaxed in rev-vdW-DF2 too, in cells and meshes of their own, and each method has one cutoff for them and the slab. Atoms count as bonded within 1.22 times the sum of their covalent radii plus 0.1 Å, and hollows of different stacking aren't told apart. Wavenumbers are with the slab held still, so by the reduced mass the stretch of a bond to one of its atoms is too low, by up to about half where that atom is much the lighter.", "search": "The learned potential PET-MAD relaxed 112 starts, which were made by docking it at random sites. It then tried 96 changes to the lowest. Another learned potential relaxed 144 more starts. DFT relaxed 4 of the proposed structures.", "known_errors": ["Against 9 binding energies of H, O and small molecules on Ru, Rh and Ir, derived from measurements, the mean absolute error was 0.33 eV (29% of the mean size) in rev-vdW-DF2, 0.49 (43%) in r²SCAN+rVV10, 0.33 (29%) in optB88-vdW and 0.29 (25%) in RPBE. In rev-vdW-DF2, all of them were too strong. RPBE's error is mostly that of NH₃ and two alkanes, which it binds too weakly or not at all. In rev-vdW-DF2, 7 differences between them of over 0.2 eV (0.61 on average) were 25% off, and 100% had the right sign. So rev-vdW-DF2 missed our pass mark (0.2 eV and 25%, with differences under 50% off and 85% right in sign). Trends between faces are barely tested. No measured case had a halogen, a precursor or a large ligand, or was on Mo or a compound.", "In all 26 whole reactions that were checked against tabulated enthalpies (of metal halides, carbonyls and RuO₄), all four methods put the way from the gaseous precursor to the film too far uphill, by a mean 1.6 to 1.9 eV a molecule (47% to 57% of the mean size). Their spread doesn't show this error, and how it's shared among the steps is unknown.", "A random 75 early fragments were searched again, about three times as hard and from another seed. In rev-vdW-DF2 that found a state over 0.1 eV lower (3% of a mean formation energy) in 6 of them, by at most 0.8 eV. The larger ones among them had had about 50 to 65 starts on PET-MAD, where later ones have 112."], "first_starts_that_became_something_else_on_PET-MAD": {"Ti(cyclo[CCHCHCHCH])Cl2* + Cl*": 21, "Ti(cyclo[CCCHCHCH])Cl3* + H*": 3, "Ti(cyclo[CCHCCHCH])Cl3* + H*": 2, "Ti(cyclo[CClCHCHCHCH])Cl2*": 1, "others": 1}, "formation_energy_eV": {"reaction": "Ti(solid) + 5 CH4(g) + 3 HCl(g) → Ti(cyclo[CCHCHCHCH])Cl3* + 9.5 H2(g)", "rev-vdW-DF2": -0.03, "r²SCAN+rVV10": 0.36, "optB88-vdW": -0.36, "RPBE": 2.29, "range": "2.65 eV, 349% of their mean size (0.72 eV without RPBE)", "signs": "differ"}, "in_rev-vdW-DF2": {"bonded": "Ti to 4 Al and 1 Ti; C to 1 Al (×2); Cl to 1 Al (×3)", "bonds_to_the_slab_Å": {"Ti1–Al(s)": [2.79, 2.93, 2.98, 3.06], "Ti1–Ti(s)": [2.81], "C2–Al(s)": [2.09], "C3–Al(s)": [2.27], "Cl11–Al(s)": [2.36], "Cl12–Al(s)": [2.35], "Cl13–Al(s)": [2.31]}, "own_bonds_Å": {"Ti1–C2": 2.19, "C2–C3": 1.48, "C3–C5": 1.43, "C5–C7": 1.41, "C2–C9": 1.44, "C7–C9": 1.4, "Ti1–Cl11": 2.43, "Ti1–Cl12": 2.42, "Ti1–Cl13": 2.55}, "bader_charge_e": -2.26, "bader_charges_e": {"Ti1": 1.31, "C2": -0.8, "C3": -0.39, "C5": -0.13, "C7": -0.04, "C9": -0.08, "Cl11": -0.75, "Cl12": -0.75, "Cl13": -0.79}, "work_function_eV": {"clean": 4.29, "with_it": 4.61}, "d_band_centre_of_the_bonded_atoms_when_clean_eV": 1.13, "largest_move_of_a_slab_atom_Å": 0.17, "poses_and_their_eV_above_it_on_the_structures_mesh": [["Ti to 4 Al and 1 Ti; C to 1 Al (×2); Cl to 1 Al (×3)", 0.0], ["Ti to 3 Al and 1 Ti; C to 2 Al; C to 1 Al; Cl to 1 Al (×3)", 0.27], ["Ti to 2 Al and 1 Ti; C to 1 Al; Cl to 1 Al; Cl to 1 Al and 2 Ti; Cl to 1 Al and 1 Ti", 0.38]], "structure_Å": "Ti1 0.00 0.00 1.60; C2 1.46 -1.58 2.00; C3 1.15 -3.03 2.04; H4 0.15 -3.44 1.94; C5 2.22 -3.70 2.72; H6 2.22 -4.75 3.00; C7 3.21 -2.75 3.03; H8 4.16 -2.96 3.52; C9 2.76 -1.49 2.61; H10 3.33 -0.57 2.70; Cl11 -1.76 -1.47 2.40; Cl12 1.64 1.58 2.43; Cl13 -1.66 1.75 2.43; Ti(s) -0.14 0.23 -1.20; Al(s) -2.21 -1.20 0.10; Al(s) 2.04 -1.12 0.05; Al(s) -2.14 1.66 0.17; Al(s) 1.97 1.66 0.09; Al(s) 2.01 -3.95 0.15"}, "run_times": ["a search for a fragment's poses with the learned potential PET-MAD (97 atoms): 837 s on 16 vCPUs (Intel Xeon).", "relaxations with a learned potential, and not DFT (97 atoms): 16 s on one shared H100.", "rev-vdW-DF2 relaxation of a slab, 5 runs (84 to 97 atoms): 24 to 263 s each on 16 vCPUs (AMD EPYC).", "rev-vdW-DF2 single point on a slab, with a search for lower electronic states, 3 runs (84 to 97 atoms): 22 to 325 s each on 16 vCPUs (AMD EPYC).", "r²SCAN+rVV10 single point on a slab, with a search for lower electronic states, 2 runs (84 to 97 atoms): 122 to 250 s each on 16 vCPUs (AMD EPYC, Intel Xeon).", "optB88-vdW single point on a slab, with a search for lower electronic states, 2 runs (84 to 97 atoms): 37 to 99 s each on 16 vCPUs (AMD EPYC, Intel Xeon).", "RPBE single point on a slab, with a search for lower electronic states, 2 runs (84 to 97 atoms): 27 to 73 s each on 16 vCPUs (AMD EPYC).", "rev-vdW-DF2 force constants of an adsorbate by finite differences in the DFT code, 3 runs (97 atoms): 379 to 1,429 s each on 16 vCPUs (AMD EPYC, Intel Xeon)."]}